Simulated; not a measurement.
{"material": "amorphous SiO₂/largely crystalline HfO₂ with an oxide layer of 75% Zr and 25% Pm", "family": "dipole layers between amorphous silica and largely crystalline hafnia", "design": {"dopant": "Zr", "codopant": "Pm", "share": 25}, "added_cations_1e14_per_cm2": {"Pm": 1.81, "Zr": 5.44}, "method": "Learned potentials made this structure. NEP89 quenched the two films, and PET-MAD relaxed them, and then, with every mass set to 25 u, melted the middle of the stack at 5000 K, held it at 3200 K for 4.5 ps, cooled it to 1400 K in 9 ps and then to 100 K, and relaxed it. r²SCAN in our DFT code at 500 eV (PAW, Γ point, dipole correction) then relaxed it for up to 12 steps, towards 0.12 eV/Å. Atoms tagged 0 stayed where the potentials put them, and those tagged 2 moved as one body. The undoped stacks' and crystalline oxides' values were calculated beforehand in our DFT code, with the same PAW files. A threshold shift is the vacuum step of a blank, which is the same stack with a layer of HfO₂, less this stack's. The learned potential is poor for open 4f shells, so it melted La in place of Pm, and only the DFT relaxation tells the two apart. There Pm is trivalent, with its 4f electrons held in the core, so their levels are left out of the gap.", "check_against_measurements": "This method missed its check: for six elements, differences between mean shifts were 0.32 V off, where 0.25 was allowed and predicting no change gives 0.44. That supports a large change's direction, and not its size. The other quantities are unchecked. No measured shift was compared for Pm. No measured shift was compared for Zr.", "limits": "There is no silicon channel, gate metal or fixed charge, and the layer was put at the interface by hand. The potentials have no explicit long-range electrostatics. PET-MAD's energies favour large dipoles more than r²SCAN's do, so it probably exaggerates differences between layers. The slab's free faces can set its gap. The melt's height is fixed by an assumed volume for each oxide, which the added thickness mostly repeats.", "note": "This is one small glass. Its step scatters from glass to glass by 0.6 to 1.2 V, depending on the layer, so only the mean of many is a prediction. A state's shares are as our DFT code divides it among the atoms, and another division would give other shares.", "caution": "Some of these results are doubtful; see the notes after them.", "zero_of_the_shifts": "The blank only adds HfO₂ to HfO₂, which should shift nothing, yet its vacuum step lies 0.26 ± 0.05 V from that of the stack with no layer, for an unknown cause. So the zero of these shifts is unsure by about that much, and those from the blank were mostly more negative than the measured ones. This layer's mean shift is negative from the blank and positive from the stack with no layer, so the calculation doesn't show which way it moves a threshold.", "threshold_shift_of_all_cells_V": {"mean": -0.224, "standard_error": 0.069, "cells": 126, "mean_from_the_stack_with_no_layer": 0.037}, "r2SCAN": {"vacuum_step_hafnia_less_silica_eV": -0.205, "slab_gap_eV": 4.181, "highest_filled_state_shares": {"Si": 0.0, "O": 0.95, "Hf": 0.04, "Zr": 0.0, "Pm": 0.0}, "lowest_empty_state_shares": {"Si": 0.24, "O": 0.65, "Hf": 0.01, "Zr": 0.02, "Pm": 0.08}, "threshold_shift_V": -1.817, "largest_force_left_eV_per_angstrom": 0.171, "dopants": {"Pm": {"effective_coordination_number": 4.77, "oxygen_bond_angstrom": 2.361, "share_of_its_oxygens_on_Si": 0.89, "share_of_its_oxygens_on_Hf": 0.33}, "Zr": {"effective_coordination_number": 5.39, "oxygen_bond_angstrom": 2.094, "share_of_its_oxygens_on_Si": 0.33, "share_of_its_oxygens_on_Hf": 0.67}}, "Si_O_Si_bridges": 40, "oxygens_on_one_Si": 16, "O_O_bonds": 0}, "structure_from_the_learned_potentials": {"cell_angstrom": [10.5, 10.5, 29.0], "elements": "Si O Si O Si O Si Si O O O Si O Si O O O Si O O O O Si O Si O O O O Si O O O O O O Si Si Si Si Si O O O O O Si O O O O O O O O O Si O O O Si Si O O O Si O Si O O Si Si O O Hf Hf O O Hf O Hf O O O O Hf Hf O Hf O Hf O O Hf O O O O O Hf O Hf O O O O Hf O O O O Hf O O Hf O O Hf Hf O O Hf O Hf Hf O Hf O O O Hf O O O Hf O O O O O O Hf Hf O O O Zr O Pm O O O O Zr O Pm O O Zr O O Zr Zr O Zr O O", "tags": "01010000111111011111110110011001001011101000011110000010000101001101001012122112212112211222111221112121111122121111221112221212122122122212122211111111111111111111111", "positions_angstrom": [[3.743, 9.258, 7.179], [6.026, 3.149, 10.481], [0.996, 9.025, 6.338], [3.532, 2.202, 10.744], [5.669, 6.847, 7.345], [3.729, 0.395, 7.393], [1.188, 6.043, 6.018], [9.689, 3.949, 5.787], [1.409, 8.457, 13.442], [5.145, 1.494, 15.897], [5.808, 5.263, 16.172], [8.729, 1.168, 9.211], [1.372, 8.432, 10.603], [0.461, 5.187, 11.521], [6.398, 7.084, 8.77], [2.279, 6.575, 15.461], [2.409, 5.567, 17.985], [6.359, 4.316, 11.593], [0.433, 5.004, 9.867], [8.81, 10.283, 9.999], [0.494, 4.888, 16.682], [9.902, 4.07, 11.992], [3.985, 4.706, 6.14], [7.163, 9.831, 12.042], [9.924, 2.524, 11.521], [5.349, 4.508, 5.214], [6.988, 3.467, 7.048], [8.999, 2.43, 10.171], [0.926, 1.986, 11.231], [10.188, 5.199, 8.452], [9.614, 4.097, 7.414], [5.827, 1.242, 13.137], [8.946, 6.193, 8.737], [3.477, 3.138, 6.378], [0.028, 6.66, 11.975], [4.702, 2.614, 8.46], [2.06, 5.311, 16.4], [7.218, 6.097, 16.319], [4.998, 2.028, 10.01], [4.295, 1.884, 7.075], [5.679, 0.011, 12.026], [2.595, 9.152, 6.03], [4.532, 5.652, 7.39], [8.241, 4.316, 5.081], [0.747, 9.041, 7.948], [2.009, 4.903, 11.826], [0.599, 8.193, 12.091], [8.043, 7.857, 10.577], [10.384, 8.689, 16.321], [8.18, 1.117, 6.043], [0.695, 7.567, 5.671], [9.844, 1.242, 8.053], [0.072, 10.287, 5.849], [0.232, 5.026, 5.201], [2.001, 0.275, 9.578], [2.716, 5.594, 5.614], [6.854, 4.629, 5.896], [5.634, 1.477, 6.263], [7.288, 1.22, 8.454], [5.465, 0.547, 10.482], [9.772, 1.103, 6.401], [8.442, 9.273, 11.203], [5.046, 8.304, 6.842], [3.22, 8.6, 8.572], [7.235, 5.39, 10.703], [7.669, 6.581, 9.694], [6.85, 6.189, 6.406], [1.789, 9.203, 9.237], [0.929, 5.877, 7.629], [10.278, 2.436, 5.603], [2.028, 1.825, 10.056], [7.044, 1.832, 6.958], [4.315, 3.173, 18.252], [3.017, 3.17, 21.906], [3.04, 3.313, 19.828], [1.768, 6.662, 23.492], [5.871, 4.916, 23.916], [9.368, 3.346, 18.164], [3.034, 9.995, 19.809], [0.622, 4.913, 23.919], [1.769, 3.164, 23.492], [3.772, 1.42, 20.274], [8.266, 3.164, 21.906], [3.325, 2.136, 13.929], [7.03, 7.751, 16.158], [9.68, 8.412, 22.388], [7.018, 3.164, 23.493], [1.693, 8.181, 20.004], [3.073, 6.71, 19.7], [0.624, 8.413, 23.912], [4.431, 8.416, 22.388], [5.546, 10.166, 22.103], [1.746, 5.054, 20.261], [5.604, 4.902, 18.433], [9.979, 6.753, 18.56], [0.624, 1.415, 23.915], [8.265, 6.667, 21.906], [8.145, 10.406, 14.773], [2.196, 0.202, 15.188], [0.393, 8.62, 18.503], [3.065, 4.918, 23.864], [8.228, 6.693, 19.738], [0.294, 6.661, 22.103], [2.749, 3.944, 15.792], [7.009, 8.324, 19.376], [9.41, 8.525, 20.266], [5.576, 1.517, 17.877], [6.771, 3.202, 18.05], [0.296, 3.165, 22.102], [3.015, 10.164, 21.904], [6.766, 10.153, 17.402], [9.681, 4.912, 22.389], [0.181, 3.31, 14.429], [4.288, 4.967, 20.173], [7.963, 3.159, 19.734], [9.276, 10.15, 18.156], [8.316, 1.418, 23.864], [1.767, 10.163, 23.489], [7.93, 10.049, 19.754], [9.372, 1.492, 20.182], [6.821, 1.273, 19.652], [9.681, 1.415, 22.388], [5.873, 1.414, 23.918], [7.017, 6.665, 23.491], [1.678, 2.294, 15.11], [3.066, 8.414, 23.863], [0.001, 1.486, 18.435], [3.065, 1.416, 23.857], [4.211, 8.402, 20.287], [8.312, 4.916, 23.861], [4.431, 4.916, 22.389], [9.397, 4.845, 20.268], [8.316, 8.415, 23.864], [8.265, 10.166, 21.907], [9.442, 3.706, 15.931], [5.545, 3.165, 22.104], [3.016, 6.665, 21.906], [5.874, 8.417, 23.915], [4.478, 9.74, 12.737], [0.292, 10.164, 22.102], [7.835, 2.679, 15.413], [4.433, 1.414, 22.387], [7.019, 10.165, 23.493], [5.544, 6.667, 22.101], [1.982, 3.005, 8.992], [1.258, 0.059, 19.016], [1.846, 8.575, 15.514], [4.218, 9.016, 15.705], [4.901, 3.802, 14.367], [4.721, 6.828, 18.252], [7.012, 3.648, 12.914], [8.455, 5.446, 15.56], [9.749, 9.117, 12.118], [0.382, 4.867, 18.825], [9.268, 1.559, 12.603], [3.206, 4.702, 10.049], [4.362, 10.305, 18.284], [0.202, 1.818, 16.491], [5.209, 8.641, 17.414], [7.429, 5.976, 17.941], [6.887, 4.912, 20.032], [8.386, 9.355, 16.302], [7.736, 1.645, 13.797], [1.366, 2.889, 18.868], [4.152, 0.298, 14.531], [2.195, 8.463, 17.549], [4.894, 4.863, 12.031]]}, "structure_after_r2SCAN": {"cell_angstrom": [10.5, 10.5, 29.0], "elements": "Si O Si O Si O Si Si O O O Si O Si O O O Si O O O O Si O Si O O O O Si O O O O O O Si Si Si Si Si O O O O O Si O O O O O O O O O Si O O O Si Si O O O Si O Si O O Si Si O O Hf Hf O O Hf O Hf O O O O Hf Hf O Hf O Hf O O Hf O O O O O Hf O Hf O O O O Hf O O O O Hf O O Hf O O Hf Hf O O Hf O Hf Hf O Hf O O O Hf O O O Hf O O O O O O Hf Hf O O O Zr O Pm O O O O Zr O Pm O O Zr O O Zr Zr O Zr O O", "tags": "01010000111111011111110110011001001011101000011110000010000101001101001012122112212112211222111221112121111122121111221112221212122122122212122211111111111111111111111", "positions_angstrom": [[3.743, 9.258, 7.179], [6.053, 2.965, 10.536], [0.996, 9.025, 6.338], [3.451, 2.237, 10.7], [5.669, 6.847, 7.345], [3.729, 0.395, 7.393], [1.188, 6.043, 6.018], [9.689, 3.949, 5.787], [1.44, 8.657, 13.306], [5.498, 2.049, 15.298], [5.773, 5.776, 15.686], [8.719, 1.08, 9.191], [1.32, 8.394, 10.556], [0.427, 5.227, 11.535], [6.398, 7.084, 8.77], [2.606, 6.924, 15.082], [2.638, 5.748, 17.564], [6.222, 4.322, 11.415], [0.526, 5.161, 9.85], [8.77, 10.145, 9.888], [0.556, 5.551, 16.234], [9.725, 4.181, 11.702], [3.985, 4.706, 6.14], [6.995, 9.624, 11.802], [9.805, 2.578, 11.536], [5.349, 4.508, 5.214], [6.988, 3.467, 7.048], [8.973, 2.309, 10.17], [0.841, 1.99, 11.355], [10.188, 5.199, 8.452], [9.614, 4.097, 7.414], [5.831, 1.251, 12.763], [8.946, 6.193, 8.737], [3.477, 3.138, 6.378], [0.061, 6.692, 12.06], [4.702, 2.614, 8.46], [2.174, 5.694, 15.999], [7.182, 6.611, 15.849], [4.92, 1.986, 9.992], [4.295, 1.884, 7.075], [5.608, -0.057, 11.818], [2.595, 9.152, 6.03], [4.532, 5.652, 7.39], [8.241, 4.316, 5.081], [0.747, 9.041, 7.948], [1.948, 4.828, 11.854], [0.563, 8.247, 12.05], [8.121, 7.693, 10.621], [10.535, 9.257, 15.989], [8.18, 1.117, 6.043], [0.695, 7.567, 5.671], [9.844, 1.242, 8.053], [0.072, 10.287, 5.849], [0.232, 5.026, 5.201], [1.932, 0.262, 9.638], [2.716, 5.594, 5.614], [6.854, 4.629, 5.896], [5.634, 1.477, 6.263], [7.288, 1.22, 8.454], [5.285, 0.434, 10.268], [9.772, 1.103, 6.401], [8.388, 9.18, 11.133], [5.046, 8.304, 6.842], [3.22, 8.6, 8.572], [7.206, 5.26, 10.533], [7.658, 6.527, 9.66], [6.85, 6.189, 6.406], [1.778, 9.197, 9.234], [0.929, 5.877, 7.629], [10.278, 2.436, 5.603], [1.916, 1.807, 10.124], [7.044, 1.832, 6.958], [4.384, 3.692, 17.778], [2.987, 3.87, 21.401], [3.044, 4.018, 19.297], [1.738, 7.362, 22.987], [5.841, 5.617, 23.411], [9.418, 3.973, 17.688], [3.044, 10.756, 19.335], [0.592, 5.613, 23.414], [1.739, 3.864, 22.987], [3.74, 2.134, 19.817], [8.236, 3.864, 21.402], [3.453, 2.547, 13.582], [7.052, 8.261, 15.735], [9.65, 9.112, 21.883], [6.988, 3.865, 22.988], [1.704, 9.005, 19.679], [3.004, 7.421, 19.122], [0.594, 9.113, 23.408], [4.401, 9.116, 21.883], [5.515, 10.866, 21.598], [1.679, 5.87, 19.756], [5.555, 5.495, 17.975], [9.917, 7.374, 18.109], [0.594, 2.115, 23.41], [8.235, 7.368, 21.401], [8.002, 10.682, 14.424], [2.209, 0.588, 14.739], [0.388, 9.219, 18.187], [3.034, 5.618, 23.359], [8.172, 7.278, 19.254], [0.264, 7.361, 21.598], [2.684, 4.282, 15.336], [6.992, 8.946, 18.858], [9.378, 9.191, 19.773], [5.743, 2.157, 17.358], [6.819, 3.871, 17.587], [0.266, 3.865, 21.597], [2.985, 10.864, 21.4], [6.884, 10.741, 17.068], [9.651, 5.613, 21.884], [0.233, 3.875, 13.949], [4.256, 5.653, 19.691], [7.986, 3.827, 19.25], [9.34, 10.777, 17.712], [8.285, 2.118, 23.359], [1.737, 10.863, 22.984], [7.945, 10.73, 19.242], [9.361, 2.11, 19.688], [6.838, 1.94, 19.174], [9.651, 2.115, 21.884], [5.843, 2.115, 23.413], [6.987, 7.365, 22.986], [1.651, 2.661, 14.514], [3.036, 9.115, 23.358], [0.036, 2.096, 17.962], [3.035, 2.116, 23.352], [4.251, 9.127, 19.641], [8.282, 5.616, 23.356], [4.401, 5.616, 21.884], [9.362, 5.492, 19.772], [8.286, 9.115, 23.359], [8.235, 10.866, 21.402], [9.54, 4.287, 15.477], [5.515, 3.865, 21.599], [2.986, 7.365, 21.401], [5.844, 9.118, 23.41], [4.347, 9.843, 12.609], [0.262, 10.864, 21.598], [8.137, 2.936, 15.412], [4.403, 2.115, 21.882], [6.989, 10.865, 22.988], [5.514, 7.367, 21.596], [1.785, 2.947, 9.024], [1.384, 0.658, 18.276], [2.027, 8.942, 15.264], [4.202, 9.559, 15.554], [4.602, 4.488, 13.995], [4.744, 7.402, 17.794], [6.692, 3.916, 12.919], [8.407, 5.923, 15.08], [9.693, 9.141, 12.072], [0.363, 5.495, 18.352], [9.053, 1.851, 12.714], [2.981, 4.65, 9.961], [4.411, 11.06, 17.813], [0.398, 2.481, 16.067], [5.319, 9.271, 17.307], [7.411, 6.516, 17.468], [6.849, 5.556, 19.587], [8.471, 9.767, 15.953], [7.431, 2.037, 13.858], [1.274, 3.501, 18.632], [4.21, 0.7, 14.202], [2.156, 8.471, 17.341], [4.738, 4.971, 11.593]]}, "notes_on_the_results": {"known_limit": "Where our DFT code holds a lanthanide's 4f shell in the core, it uses pslibrary's PAW files with an added f projector. That projector was set by agreement with VASP, so a repeat in VASP isn't wholly independent. "}, "run_times": ["melt and quench of 2 cells with the learned potential PET-MAD, 64 runs (167 atoms): 2,367 to 5,759 s each on 4 vCPUs (AMD EPYC, Intel Xeon).", "r²SCAN relaxation in our DFT code, 127 runs (167 atoms): 127 to 958 s each on 16 vCPUs (AMD EPYC, Intel Xeon).", "HSE06 single point in our DFT code, 4 runs (167 atoms): 510 to 1,216 s each on 16 vCPUs (AMD EPYC, Intel Xeon)."]}